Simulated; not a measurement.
{"formula": "Al5Se8", "space_group": "F-43m", "property": "relaxed structure and formation energy", "method": {"name": "r²SCAN", "program": "dft", "known_error": "On compounds other than oxides and halides in our tests, it missed measured formation enthalpies by 0.06 eV per atom and volumes by 1.6% on average. Its competing phases and elements may have used any of our builds. Put on one zero, their energies agreed within 0.13 meV per atom in nine of ten, but about one magnetic run in fifty ended in another state."}, "notes": ["A learned potential took the relaxation's first steps, and DFT finished it. No distortion of lower symmetry was looked for, except any that an order of spins or orbitals brings, so the crystal may be unstable against one.", "The hull is built from a list of measured and predicted phases of these elements, in the same method. Most of those were relaxed by a learned potential and then loosely by DFT, which in a few left the potential's cell as it was.", "The states at the Fermi level are averaged over about 0.1 eV.", "A label such as Al1 counts that element's sites, in the structure's order.", "The formation energy is relative to fcc Al and trigonal Se.", "Our list of phases has no other structure of this formula, so none was compared.", "The relaxed crystal is itself among the listed phases, one from the Materials Project."], "values": {"formation_energy_eV_per_atom": -0.883, "energy_above_hull_meV_per_atom": 84, "cohesive_energy_eV_per_atom": 3.82, "band_gap_eV": 0.0, "states_at_fermi_level_per_eV_per_atom": 0.61, "unenhanced_sommerfeld_coefficient_mJ_per_K2_per_mol_of_atoms": 1.44, "density_g_per_cm3": 4.47, "volume_Å3_per_atom": 21.91, "magnetic_order": "none", "dimensions_of_bonding": 3, "is_polar": false, "nearest_neighbours_Å": {"Al–Se": 2.42}, "neighbours": {"Al1": "4 Se at 2.42 Å [AlSe₄ tetrahedron]", "Al2": "6 Se (3 at 2.49 and 3 at 2.64 Å) [AlSe₆ octahedron, angles 81 to 94°]", "Se1": "4 Al (1 at 2.42 and 3 at 2.64 Å)", "Se2": "3 Al at 2.49 Å"}, "shortest_distances_of_other_pairs_Å": {"Al–Al": 3.41}, "lowest_mixture_of_other_formulas": [{"formula": "Al2Se3", "space_group": "Cc", "share_of_atoms": 0.962, "formation_energy_eV_per_atom": -1.006, "structure_is_from": "the Materials Project"}, {"formula": "Se", "share_of_atoms": 0.038}], "energy_above_that_mixture_meV_per_atom": 84}, "structure": {"cell": {"a": 10.444}, "sites": [["Al", "4a", 0, 0, 0], ["Al", "16e", 0.3847, 0.3847, 0.3847], ["Se", "16e", 0.1337, 0.1337, 0.1337], ["Se", "16e", 0.623, 0.623, 0.623]], "relaxed_in": "r²SCAN", "before_relaxation": {"source": "a calculated one from the Materials Project", "space_group": "F-43m", "cell": {"a": 10.532}, "sites": [["Al", "4a", 0, 0, 0], ["Al", "16e", 0.385, 0.385, 0.385], ["Se", "16e", 0.1342, 0.1342, 0.1342], ["Se", "16e", 0.6231, 0.6231, 0.6231]]}}, "notes_on_the_results": {"notes": ["Through its 4 Se, Al1 shares corners with 12 Al (Al–Se–Al 119°). Through its 6 Se, Al2 shares edges with 6 Al, and corners with 3 Al (Al–Se–Al 119°).", "No moments survive from a start with parallel spins. The first, coarse run had moments, which died in the relaxation."]}, "run_times": {"relaxation_and_ground_state": ["The learned potential PET-MAD, first guess at the structure, which DFT may not use (13 atoms): 11 s on 4 vCPUs (AMD EPYC).", "r²SCAN single point, 4 runs (13 atoms): from 5 s (5×5×5 k-mesh, light settings) to 49 s (5×5×5 k-mesh, spin-polarised, light settings) on 4 vCPUs, summing to 83 s.", "r²SCAN relaxation, 2 runs (13 atoms, 5×5×5 k-mesh, spin-polarised, 5 steps): 21 to 27 s each on 4 vCPUs.", "r²SCAN single point with band energies (13 atoms, 6×6×6 k-mesh, bands at 47 k-points): 42 s on 4 vCPUs (Intel Xeon Platinum 8488C).", "Together these used 12 vCPU-minutes."]}}